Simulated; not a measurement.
{"formula": "GaSbS3", "space_group": "P2_1/c", "property": "Bader charges", "method": {"name": "r²SCAN+rVV10, with Bader's analysis of the density", "program": "our DFT code", "known_error": "In our tests on over 100 crystals, our DFT code's and VASP's mean charges of an element differed by 0.01 e in the median, and by about 0.3 e at most, in perchlorates, where our DFT code's match a calculation with all the electrons."}, "notes": ["A Bader charge is not an oxidation state: in a salt it's usually smaller, and in an alloy it also counts how the atoms share the space.", "Our own script averages the atoms' charges, and gives any maximum of the density on a bond between two like atoms of a non-metal or metalloid to those atoms.", "The values leave out spin–orbit coupling.", "The remaining notes are on the crystal's structure and ground state.", "The gap in r²SCAN+rVV10 is typically 20 to 30% too narrow, by our tests."], "caution": "The crystal's structure or ground state is in some doubt; see the notes after the results.", "values": {"mean_charges_e": {"Ga": 1.35, "Sb": 1.28, "S": -0.88}, "mean_basin_volumes_Å3": {"Ga": 11.2, "Sb": 25.8, "S": 27.6}}, "structure": {"cell": {"a": 8.547, "b": 6.133, "c": 10.462, "beta": 117.97}, "sites": [["Ga", "4e", 0.0899, 0.2412, 0.0622], ["Sb", "4e", 0.2882, 0.7271, 0.7732], ["S", "4e", 0.0252, 0.0754, 0.8446], ["S", "4e", 0.195, 0.5977, 0.0273], ["S", "4e", 0.367, 0.1452, 0.2378]], "relaxed_in": "r²SCAN+rVV10", "starting_structure": "a calculated one from the Alexandria database"}, "ground_state": {"method": "r²SCAN+rVV10", "program": "our DFT code", "energy_above_hull_meV_per_atom": 79, "magnetic_order": "none"}, "notes_on_the_results": {"notes": ["The remaining notes are on the crystal's structure and ground state.", "Another structure of this formula, one built by analogy with a form of InSbS₃, in space group Pnma, lies 45 meV per atom below the crystal."]}, "run_times": {"this_property": ["Our DFT code, r²SCAN+rVV10 single point with Bader charges (20 atoms, 90 k-points): 25 s on 16 vCPUs (AMD EPYC)."]}}